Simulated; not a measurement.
{"formula": "Yb3SiO", "space_group": "Pnma", "property": "orbital make-up of the electronic states", "method": {"name": "r²SCAN, with Löwdin's projections of the states", "program": "our DFT code", "known_error": "In our tests on 61 crystals, our DFT code and VASP agreed within 0.05 eV on a centre and 1 point on a share nine times in ten, but another choice of orbitals often changes a share by 10 to 60% of itself, and typically moves a centre by 0.1 eV, or by 0.3 for an early metal's d and 0.7 for a metal's p."}, "notes": ["Our DFT code projects the states on free atoms' orbitals, made orthogonal by Löwdin's method, and our own script averages over energy, so counts and shares are approximate.", "A shell's centre is the mean energy of the middle 80% of its filled states, over all its element's atoms, and its marks are the means around their 10% and 90% points. Its count includes its share of the bonds, so a formally empty shell has one too.", "What a shell has below the lowest energy that is counted, as in the 2s bands of N, O and F, is left out, so its count can be short.", "Energies are from the Fermi level, and states are counted down to −12 eV. A shell may have gaps between its marks, so its centre is a mean and needn't be a level. Weight in a distant band can pull a mark far out, and the centre too.", "Densities of states are of both spins, and are converged to about 5%, except beside narrow peaks and in dips. Those at the Fermi level are averaged over about 0.1 eV, so beside a steep edge they take in its tail.", "The rest of the states lies in shells that aren't named, such as most elements' outer s, or in no orbital, as between the atoms. Most metals' empty p shells aren't projected on, so their neighbours' counts and shares take in part of that weight.", "The d shell of Yb is wide enough to take in part of the neighbours' states, so its weight in the filled states and at the Fermi level can be too high.", "These states are calculated without spin–orbit coupling, which would split Yb 4f.", "The remaining notes are on the crystal's structure and ground state.", "r²SCAN binds trivalent Yb too weakly, by about 0.6 eV for each Yb atom beyond its usual error, and divalent YbCl₂ by 0.4, in our tests against measurement."], "caution": "The crystal's structure or ground state is in some doubt; see the notes after the results.", "structure": {"cell": {"a": 6.568, "b": 9.365, "c": 6.519}, "sites": [["Yb", "4c", 0.0062, 0.25, 0.048], ["Yb", "8d", 0.2094, 0.0245, 0.7091], ["Si", "4c", 0.4718, 0.25, 0.9923], ["O", "4a", 0, 0, 0]], "relaxed_in": "r²SCAN", "starting_structure": "a calculated one from the Materials Project"}, "values": {"filled_shells": {"Yb 5d": {"electrons_per_atom": 1.5, "centre_eV": -3.51, "lower_mark_eV": -7.5, "upper_mark_eV": -0.4}, "Yb 4f": {"electrons_per_atom": 13.8, "centre_eV": -0.31, "lower_mark_eV": -0.4, "upper_mark_eV": -0.2}, "Si 3p": {"electrons_per_atom": 3.0, "centre_eV": -2.3, "lower_mark_eV": -3.3, "upper_mark_eV": -1.5}, "O 2p": {"electrons_per_atom": 4.9, "centre_eV": -5.99, "lower_mark_eV": -6.7, "upper_mark_eV": -5.1}}, "states_at_the_fermi_level_per_eV_per_atom": 0.35, "mean_states_per_eV_per_atom_in_ranges_from_the_fermi_level": {"−1.5 to 0 eV": 5.62, "−0.3 to 0 eV": null, "0 to 0.3 eV": 0.16, "0 to 1.5 eV": 0.53}, "shares_at_the_fermi_level_percent": {"Yb 4f": 85, "Yb 5d": 11, "Si 3p": 2, "O 2p": 1, "the rest": 1}, "states_at_the_fermi_level_per_eV_per_atom_of_its_element": {"Yb 5d": 0.063, "Yb 4f": 0.5, "Si 3p": 0.042, "O 2p": 0.017}}, "ground_state": {"method": "r²SCAN", "program": "our DFT code", "energy_above_hull_meV_per_atom": 0, "magnetic_order": "none"}, "notes_on_the_results": {"notes": ["No value is given for the mean density of states from −0.3 to 0 eV, since the k-mesh may be too coarse for it.", "Within 1.5 eV of the Fermi level the density of states, per eV and atom and averaged over about 0.1 eV, is highest (29.60) at −0.30 eV. It stays above half of that from −0.42 to −0.18 eV. Unaveraged, it is under 0.002, as in a gap or a very light band, from about −1.24 to −0.74 eV.", "The remaining notes are on the crystal's structure and ground state.", "r²SCAN puts ytterbium's filled 4f states too high, which often closes a gap. In that functional the crystal's electrons nearly fill whole bands, so the real one may well be a semiconductor."]}, "run_times": {"this_property": ["Our DFT code, r²SCAN single point with density of states (20 atoms, 144 k-points, 700-point k-mesh for the density of states): 2.9 min on 16 vCPUs (AMD EPYC)."]}}